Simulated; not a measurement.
{"material": "amorphous Sc₀.₈Y₀.₂O₁.₅ on monolayer MoS₂", "family": "amorphous insulators on monolayer channels", "design": {"channel": "MoS2", "host": "Sc", "guest": "Y", "share": 0.2, "nitrogen": 0}, "what": "one cell of amorphous Sc₀.₈Y₀.₂O₁.₅", "formula": "Sc32Y8O60", "method": "Quenched from the melt with the learned potential PET-MAD, which also gave the vibrations, and relaxed with its cell in r²SCAN (our DFT code). The gap with vibrations is from one snapshot, so its difference from the gap at rest is noisy. A gap is at Γ. It passes over one filled level for every 20 anions, and up to as many empty ones that are spread over fewer than ten atoms. Our DFT code is version 0.2.0, and VASP is version 6.6.1, in our patched build r10. PET-MAD gives forces in two ways, as the gradient of its energy and by a quicker direct prediction, which needn't agree with it. This cell was quenched with the gradient, and the glasses in the method's own check against measurements with the direct forces. The optical permittivity is from r²SCAN in VASP.", "check_against_measurements": {"summary": "This method failed its check, against 20 barriers for holes by photoemission on MoS₂ and WS₂ of one or more layers. A change of insulator was 1.31 eV off (root mean square), where 0.5 was allowed and predicting no change gives 1.28. The values were 1.0 eV off, and the worst, one each of TiO₂ and ZnO, 2.5 eV. Three changes of channel on silica were 0.95 eV off, against 0.57. Six conduction edges by internal photoemission were from 0.4 eV too low to 1.4 eV too high. These figures are from before hydrogen was tethered to the anions in the melt. The channel's gap, which the barrier for electrons subtracts, is unchecked, as are the density, the permittivity and the bonds.", "properties": {}}, "caveats": ["By our own rule, a cell is partly crystallised if its cations' strongest Bragg peak is over half a perfect crystal's. Glassy ones have 0.15 to 0.4 of it, and some lie between.", "The hybrid's gaps of these glasses can miss those of real films by about 2 eV either way. Silica's is 9.9 eV against a measured 8.9 (Afanas'ev and Stesmans, 2000)."], "quench_ps": 14.1, "partly_crystallised": false, "density_g_cm3": 4.037, "optical_permittivity_zz": 4.124, "gap_ev": {"r2scan": 4.394, "hse06": 5.604, "dielectric_dependent_pbe0": 6.293, "dielectric_dependent_pbe0_with_vibrations": 5.754}, "cations": {"Sc": {"anions_around": 5.875, "median_bond_angstrom": 2.102}, "Y": {"anions_around": 6.625, "median_bond_angstrom": 2.321}}, "largest_force_left_ev_angstrom": 0.056, "structure_from_learned_potential": {"lattice_angstrom": [[10.857, 0.0, 0.0], [0.0, 10.857, 0.0], [0.0, 0.0, 10.857]], "sites_fractional": [["O", 0.0875, 0.1114, 0.6524], ["Sc", 0.2049, 0.8977, 0.0478], ["Sc", 0.4123, 0.6881, 0.0013], ["O", 0.1301, 0.389, 0.5187], ["Sc", 0.8554, 0.3495, 0.8055], ["O", 0.3561, 0.019, 0.0806], ["Y", 0.129, 0.3043, 0.7031], ["Sc", 0.9157, 0.8202, 0.4854], ["O", 0.9041, 0.6994, 0.9095], ["Y", 0.0697, 0.5865, 0.8851], ["Sc", 0.916, 0.1138, 0.5367], ["O", 0.05, 0.1423, 0.414], ["O", 0.6694, 0.3412, 0.1209], ["O", 0.3907, 0.4356, 0.6148], ["O", 0.2303, 0.7514, 0.9319], ["Sc", 0.3003, 0.7378, 0.7397], ["O", 0.5014, 0.1249, 0.8303], ["O", 0.1698, 0.6172, 0.7042], ["Sc", 0.1232, 0.7585, 0.2981], ["O", 0.2865, 0.2753, 0.8145], ["O", 0.1666, 0.0119, 0.9026], ["Sc", 0.5669, 0.8319, 0.7034], ["O", 0.0806, 0.8858, 0.4267], ["O", 0.6695, 0.5758, 0.3], ["O", 0.5141, 0.3801, 0.8387], ["O", 0.3475, 0.1502, 0.591], ["O", 0.5836, 0.9791, 0.5839], ["O", 0.1636, 0.6099, 0.4115], ["O", 0.2823, 0.8148, 0.2118], ["Sc", 0.9269, 0.78, 0.085], ["Sc", 0.7563, 0.576, 0.947], ["Sc", 0.7795, 0.6071, 0.6309], ["O", 0.9302, 0.7172, 0.3348], ["O", 0.5021, 0.2745, 0.3134], ["O", 0.1093, 0.189, 0.1893], ["O", 0.8627, 0.138, 0.1475], ["Sc", 0.4867, 0.1475, 0.4488], ["O", 0.6317, 0.5151, 0.5564], ["Sc", 0.5621, 0.647, 0.4422], ["Y", 0.5158, 0.4564, 0.2005], ["O", 0.996, 0.4272, 0.23], ["O", 0.8465, 0.9843, 0.4134], ["O", 0.2611, 0.8972, 0.65], ["Sc", 0.178, 0.5128, 0.1648], ["Sc", 0.4382, 0.2787, 0.6978], ["O", 0.68, 0.9425, 0.8556], ["Y", 0.3145, 0.0426, 0.7761], ["Sc", 0.8586, 0.5546, 0.2918], ["Sc", 0.837, 0.8339, 0.7952], ["O", 0.7535, 0.2033, 0.8876], ["Sc", 0.2976, 0.4804, 0.4537], ["Sc", 0.3447, 0.4158, 0.9341], ["O", 0.396, 0.5902, 0.8461], ["Sc", 0.9845, 0.0496, 0.2598], ["O", 0.8731, 0.5018, 0.491], ["O", 0.3501, 0.5441, 0.0961], ["Sc", 0.5896, 0.2606, 0.9715], ["Y", 0.3191, 0.1956, 0.193], ["O", 0.7295, 0.4823, 0.7736], ["O", 0.4218, 0.3087, 0.0614], ["O", 0.7724, 0.8769, 0.1297], ["O", 0.9356, 0.7157, 0.6402], ["Sc", 0.6562, 0.7308, 0.1704], ["Sc", 0.0136, 0.0561, 0.818], ["O", 0.6911, 0.7108, 0.7731], ["O", 0.8353, 0.2461, 0.639], ["Sc", 0.5246, 0.5316, 0.7181], ["O", 0.5131, 0.8313, 0.0848], ["Sc", 0.08, 0.3163, 0.3511], ["Sc", 0.7351, 0.353, 0.5172], ["Y", 0.2079, 0.0204, 0.5009], ["Sc", 0.5158, 0.9765, 0.9665], ["Sc", 0.05, 0.562, 0.5711], ["Sc", 0.4298, 0.9165, 0.2376], ["O", 0.7209, 0.7617, 0.5207], ["O", 0.052, 0.9083, 0.1629], ["O", 0.8897, 0.4472, 0.9616], ["O", 0.8156, 0.6355, 0.1234], ["Sc", 0.7804, 0.0275, 0.0183], ["O", 0.3428, 0.0565, 0.3478], ["O", 0.4661, 0.6995, 0.6263], ["Sc", 0.6826, 0.1979, 0.2387], ["O", 0.2473, 0.3749, 0.294], ["O", 0.9206, 0.9379, 0.93], ["O", 0.0051, 0.2323, 0.8647], ["O", 0.0812, 0.6627, 0.1276], ["Sc", 0.6672, 0.9215, 0.4281], ["O", 0.6133, 0.0975, 0.0723], ["O", 0.5909, 0.0507, 0.3268], ["O", 0.1542, 0.431, 0.9986], ["O", 0.7925, 0.2496, 0.3835], ["Y", 0.6844, 0.1067, 0.7206], ["O", 0.4296, 0.5559, 0.3602], ["O", 0.5901, 0.2412, 0.5856], ["Y", 0.9827, 0.2974, 0.0618], ["O", 0.5884, 0.6048, 0.0409], ["O", 0.8705, 0.9865, 0.6784], ["O", 0.9965, 0.4575, 0.7302], ["O", 0.558, 0.8036, 0.3281], ["O", 0.433, 0.868, 0.8321]]}, "structure_after_r2scan": {"lattice_angstrom": [[11.164, -0.119, 0.134], [-0.119, 10.842, 0.086], [0.134, 0.086, 10.57]], "sites_fractional": [["O", 0.0949, 0.1058, 0.6568], ["Sc", 0.1992, 0.8871, 0.0473], ["Sc", 0.4124, 0.6921, 0.9998], ["O", 0.132, 0.3869, 0.5203], ["Sc", 0.8605, 0.3431, 0.8042], ["O", 0.3544, 0.0112, 0.0759], ["Y", 0.1344, 0.3018, 0.71], ["Sc", 0.9123, 0.8148, 0.4874], ["O", 0.8923, 0.6925, 0.9148], ["Y", 0.0587, 0.587, 0.8867], ["Sc", 0.9343, 0.1008, 0.5531], ["O", 0.0549, 0.1397, 0.4146], ["O", 0.6663, 0.3711, 0.0865], ["O", 0.3876, 0.44, 0.6141], ["O", 0.2307, 0.7485, 0.9263], ["Sc", 0.2973, 0.7351, 0.7379], ["O", 0.5036, 0.1268, 0.827], ["O", 0.1656, 0.6198, 0.6961], ["Sc", 0.1113, 0.7554, 0.2998], ["O", 0.2898, 0.2687, 0.8174], ["O", 0.1627, 0.006, 0.9061], ["Sc", 0.563, 0.8345, 0.7021], ["O", 0.082, 0.8805, 0.4348], ["O", 0.6602, 0.5827, 0.3032], ["O", 0.5101, 0.3856, 0.8315], ["O", 0.3521, 0.148, 0.5891], ["O", 0.5902, 0.9792, 0.5782], ["O", 0.1621, 0.6009, 0.3945], ["O", 0.2757, 0.8, 0.2068], ["Sc", 0.9195, 0.775, 0.0905], ["Sc", 0.7485, 0.5366, 0.977], ["Sc", 0.7765, 0.6081, 0.6382], ["O", 0.9321, 0.7045, 0.3401], ["O", 0.5021, 0.2722, 0.3006], ["O", 0.1202, 0.1829, 0.1874], ["O", 0.865, 0.1443, 0.1508], ["Sc", 0.4975, 0.145, 0.4454], ["O", 0.6309, 0.5183, 0.5614], ["Sc", 0.5599, 0.6533, 0.445], ["Y", 0.506, 0.462, 0.1991], ["O", 0.0088, 0.4242, 0.2338], ["O", 0.8599, 0.9875, 0.4162], ["O", 0.2656, 0.8994, 0.6525], ["Sc", 0.1764, 0.5217, 0.1681], ["Sc", 0.4385, 0.2822, 0.6905], ["O", 0.677, 0.9424, 0.8599], ["Y", 0.3165, 0.0433, 0.7831], ["Sc", 0.8453, 0.5328, 0.2994], ["Sc", 0.8245, 0.8268, 0.8059], ["O", 0.7481, 0.2034, 0.8809], ["Sc", 0.2958, 0.4842, 0.4534], ["Sc", 0.3409, 0.4189, 0.933], ["O", 0.3918, 0.5923, 0.8445], ["Sc", 0.9854, 0.0479, 0.2606], ["O", 0.87, 0.5028, 0.504], ["O", 0.3465, 0.5448, 0.0952], ["Sc", 0.5837, 0.2639, 0.9574], ["Y", 0.3266, 0.1901, 0.1897], ["O", 0.7401, 0.4766, 0.7832], ["O", 0.4221, 0.3101, 0.0566], ["O", 0.7711, 0.8774, 0.1479], ["O", 0.9302, 0.7123, 0.6478], ["Sc", 0.6526, 0.7305, 0.1728], ["Sc", 0.014, 0.0441, 0.8256], ["O", 0.6759, 0.7092, 0.7669], ["O", 0.8355, 0.2388, 0.6213], ["Sc", 0.5219, 0.5403, 0.7201], ["O", 0.514, 0.8313, 0.0862], ["Sc", 0.0955, 0.3123, 0.3492], ["Sc", 0.7312, 0.3633, 0.5165], ["Y", 0.2135, 0.0165, 0.5003], ["Sc", 0.5175, 0.979, 0.9669], ["Sc", 0.0454, 0.5566, 0.569], ["Sc", 0.417, 0.9004, 0.2352], ["O", 0.7261, 0.7652, 0.5143], ["O", 0.0489, 0.9035, 0.1665], ["O", 0.8998, 0.4363, 0.9666], ["O", 0.8103, 0.6272, 0.1324], ["Sc", 0.7756, 0.0292, 0.0285], ["O", 0.3596, 0.0461, 0.3465], ["O", 0.4634, 0.704, 0.6212], ["Sc", 0.6835, 0.226, 0.2262], ["O", 0.2583, 0.3739, 0.2916], ["O", 0.9104, 0.9329, 0.9418], ["O", 0.002, 0.2222, 0.8639], ["O", 0.0748, 0.6641, 0.1157], ["Sc", 0.6792, 0.9265, 0.4177], ["O", 0.6115, 0.1054, 0.0747], ["O", 0.6364, 0.0851, 0.3436], ["O", 0.1565, 0.4339, 0.9942], ["O", 0.7689, 0.3457, 0.3376], ["Y", 0.6855, 0.1063, 0.7142], ["O", 0.4277, 0.5656, 0.3606], ["O", 0.5912, 0.2445, 0.5817], ["Y", 0.0009, 0.2954, 0.0617], ["O", 0.5811, 0.6081, 0.0442], ["O", 0.8753, 0.9786, 0.6884], ["O", 0.0031, 0.4498, 0.7312], ["O", 0.5556, 0.8157, 0.3312], ["O", 0.433, 0.8682, 0.8357]]}, "run_times": ["r²SCAN and HSE06 on the channel in our DFT code, 2 runs (3 to 12 atoms): 8 to 30 s each on 16 vCPUs (AMD EPYC, Intel Xeon).", "melt and quench of the film with PET-MAD, 16 runs (127 atoms): 1,062 to 2,477 s each on 4 vCPUs (AMD EPYC, Intel Xeon).", "relaxation of the sheet on the film with PET-MAD and D3, 16 runs (163 atoms): 277 to 875 s each on 4 vCPUs (AMD EPYC, Intel Xeon).", "r²SCAN+rVV10 relaxation of the stack in our DFT code, 16 runs (163 atoms): 62 to 233 s each on 16 vCPUs (AMD EPYC, Intel Xeon).", "melt, quench and vibrations of the glass with PET-MAD, on its energy's gradient, 6 runs (100 atoms): 3,482 to 4,461 s each on 4 vCPUs (AMD EPYC).", "r²SCAN relaxation of the glass in our DFT code, 6 runs (100 atoms): 92 to 617 s each on 16 vCPUs (AMD EPYC, Intel Xeon).", "levels of the glass in our DFT code, once with HSE06 and twice with dielectric-dependent PBE0, 6 runs (100 atoms): 216 to 330 s each on 16 vCPUs (AMD EPYC, Intel Xeon)."]}